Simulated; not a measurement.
{"material": "Si/Si₀.₇₈₁₂₅Ge₀.₂₁₈₇₅ on Si₀.₇₈₁₂₅Ge₀.₂₁₈₇₅(001)", "family": "junctions of silicon, germanium and tin", "design": {"substrate": "Si0.78125Ge0.21875", "face": "001", "first": "Si", "second": "Si0.78125Ge0.21875"}, "junction": "Si/Si₀.₇₈₁₂₅Ge₀.₂₁₈₇₅ on Si₀.₇₈₁₂₅Ge₀.₂₁₈₇₅(001)", "substrate": "Si0.78125Ge0.21875", "face": "001", "method": "VASP. Each layer is strained to the substrate's lattice and relaxed in r²SCAN+rVV10. Its band edges are HSE06's, plus the shift that spin–orbit coupling gives the valence edge in r²SCAN. A superlattice of the two, relaxed in r²SCAN, lines them up. An alloy's conduction edge is the centre of its lowest unfolded valley. Its valence edge comes from the centre of its cell's three top levels, split again by the standard three-band formula, with its parents' calculated splitting under this strain and the cell's own strength of spin–orbit coupling.", "check_against_measurements": {"summary": "Against 19 measured junctions on (001), the barrier for holes missed by 0.10 eV on average, which passed narrowly. Most were measured by only one laboratory each, 17 have pure silicon as one side, and only three differ in tin, by up to 10%. The four barriers for electrons all join silicon to alloys with at most 35% germanium, so those in germanium-rich or tin alloys are unchecked, as are junctions of germanium with its tin alloys, the (110) face and the gaps.", "properties": {"barrier for holes": {"bar": "met", "least_change_taken_as_resolved": "0.2 eV"}, "barrier for electrons": {"bar": "missed, with only four measured junctions against the six needed, though those were 0.05 eV off on average", "least_change_taken_as_resolved": "0.2 eV"}}}, "limits": "The atoms are at rest and the interfaces abrupt. Each layer is taken as coherent and uniform, whether or not it could be grown so. This method's gaps are mostly too small, by up to about 0.3 eV in cubic III–V compounds, 0.5 in cubic II–VI ones and 0.9 in ZnO, so it can close a narrow gap that is really open. Against the centre of the top levels in cells of 256 atoms, in r²SCAN without spin–orbit coupling, an alloy's valence edge was mostly within 0.04 eV, but up to 0.12 too low in alloys of very unlike anions, whose highest, partly localised level lay up to 0.18 above it. The small cell also mixes the valleys, so the conduction edge can lie 0.3 eV above the cell's lowest level, and is then uncertain by about 0.1.", "definition": "A barrier is the step in energy that a carrier meets in passing from the first layer into the second, as the mean of the superlattice's two interfaces. For electrons it is the second layer's conduction edge less the first's, and for holes the first layer's valence edge less the second's.", "barriers_eV": {"HSE06": {"electrons": 0.18, "holes": -0.091}, "HSE06 with spin–orbit coupling": {"electrons": 0.18, "holes": -0.122}}, "alignment_as_calculated": "of type II, with electrons in the first layer and holes in the second, whose edges lie 0.86 eV apart, though its smaller barrier is near enough to zero for the method's error to change the type", "first_layer": {"material": "Si", "cell": "four atoms", "unstrained_a_by_Vegards_law_A": 5.432, "mean_strain_in_plane_percent": 0.88, "strain_along_growth_axis_percent": -0.69, "mean_tensile_stress_in_plane_GPa": 1.6, "mean_bond_lengths_A": {"Si–Si": 2.361}, "band_gap_eV": {"HSE06": 0.983, "HSE06 with spin–orbit coupling": 0.979}, "HSE06_valleys_above_conduction_edge_eV": {"Δ": [0.15, 0.15, 0.0], "X": [0.29, 0.29, 0.16], "L": [1.12, 1.12, 1.12, 1.12], "Γ": [2.22]}, "r2SCAN_splitting_of_top_two_valence_bands_eV": 0.104, "structure_before_relaxing": {"cell_A": [[3.875, 0.0, 0.0], [0.0, 3.875, 0.0], [0.0, 0.0, 5.387]], "symbols": ["Si", "Si", "Si", "Si"], "positions_A": [[0.0, 0.0, 0.673], [1.937, 0.0, 2.02], [1.937, 1.937, 3.367], [0.0, 1.937, 4.714]]}, "structure_after_relaxing": {"cell_A": [[3.875, 0.0, 0.0], [0.0, 3.875, 0.0], [0.0, 0.0, 5.395]], "symbols": ["Si", "Si", "Si", "Si"], "positions_A": [[-0.0, 0.0, 0.674], [1.937, -0.0, 2.023], [1.937, 1.937, 3.372], [0.0, 1.937, 4.72]]}}, "second_layer": {"material": "Si0.78125Ge0.21875", "cell": "one special quasirandom structure of 32 atoms", "unstrained_a_by_Vegards_law_A": 5.48, "mean_strain_in_plane_percent": 0.0, "strain_along_growth_axis_percent": -0.2, "mean_tensile_stress_in_plane_GPa": 0.2, "mean_bond_lengths_A": {"Ge–Ge": 2.432, "Si–Ge": 2.389, "Si–Si": 2.357}, "band_gap_eV": {"HSE06": 1.072, "HSE06 with spin–orbit coupling": 1.037}, "HSE06_valleys_above_conduction_edge_eV": {"Δ": [0.03, 0.03, 0.0], "X": [0.13, 0.14, 0.08], "L": [0.82, 0.82, 0.81, 0.83], "Γ": [2.08]}, "splitting_of_top_two_valence_bands_from_its_parents_under_this_strain_eV": 0.0, "small_cells_own_highest_level_above_the_valence_edge_eV": 0.001, "structure_before_relaxing": {"cell_A": [[7.75, 0.0, 0.0], [0.0, 7.75, 0.0], [0.0, 0.0, 10.96]], "symbols": ["Si", "Si", "Si", "Si", "Si", "Si", "Si", "Si", "Si", "Si", "Ge", "Si", "Si", "Si", "Ge", "Si", "Si", "Si", "Si", "Si", "Si", "Si", "Si", "Ge", "Ge", "Si", "Si", "Si", "Ge", "Ge", "Ge", "Si"], "positions_A": [[0.0, 0.0, 0.685], [1.937, 0.0, 2.055], [1.937, 1.937, 3.425], [0.0, 1.937, 4.795], [0.0, 0.0, 6.165], [1.937, 0.0, 7.535], [1.937, 1.937, 8.905], [0.0, 1.937, 10.275], [0.0, 3.875, 0.685], [1.937, 3.875, 2.055], [1.937, 5.812, 3.425], [0.0, 5.812, 4.795], [0.0, 3.875, 6.165], [1.937, 3.875, 7.535], [1.937, 5.812, 8.905], [0.0, 5.812, 10.275], [3.875, 0.0, 0.685], [5.812, 0.0, 2.055], [5.812, 1.937, 3.425], [3.875, 1.937, 4.795], [3.875, 0.0, 6.165], [5.812, 0.0, 7.535], [5.812, 1.937, 8.905], [3.875, 1.937, 10.275], [3.875, 3.875, 0.685], [5.812, 3.875, 2.055], [5.812, 5.812, 3.425], [3.875, 5.812, 4.795], [3.875, 3.875, 6.165], [5.812, 3.875, 7.535], [5.812, 5.812, 8.905], [3.875, 5.812, 10.275]]}, "structure_after_relaxing": {"cell_A": [[7.75, 0.0, 0.0], [0.0, 7.75, 0.0], [0.0, 0.0, 10.938]], "symbols": ["Si", "Si", "Si", "Si", "Si", "Si", "Si", "Si", "Si", "Si", "Ge", "Si", "Si", "Si", "Ge", "Si", "Si", "Si", "Si", "Si", "Si", "Si", "Si", "Ge", "Ge", "Si", "Si", "Si", "Ge", "Ge", "Ge", "Si"], "positions_A": [[0.0, 0.009, 0.694], [1.93, 0.023, 2.036], [1.931, 1.926, 3.412], [0.003, 1.93, 4.775], [-0.003, 0.007, 6.142], [1.93, 0.02, 7.49], [1.905, 1.93, 8.864], [-0.0, 1.929, 10.258], [-0.004, 3.865, 0.69], [1.911, 3.85, 2.061], [1.928, 5.822, 3.418], [-0.02, 5.82, 4.805], [0.021, 3.869, 6.123], [1.91, 3.855, 7.514], [1.93, 5.82, 8.888], [0.004, 5.819, 10.305], [3.874, -0.013, 0.713], [5.82, -0.0, 2.056], [5.82, 1.93, 3.418], [3.873, 1.911, 4.749], [3.878, 0.012, 6.146], [5.82, 0.025, 7.495], [5.844, 1.907, 8.887], [3.874, 1.907, 10.23], [3.878, 3.887, 0.709], [5.84, 3.874, 2.082], [5.823, 5.819, 3.425], [3.896, 5.84, 4.781], [3.853, 3.865, 6.127], [5.841, 3.852, 7.522], [5.819, 5.848, 8.912], [3.87, 5.839, 10.281]]}}, "superlattice_before_relaxing": {"cell_A": [[7.75, 0.0, 0.0], [0.0, 7.75, 0.0], [0.0, 0.0, 32.591]], "symbols": ["Si", "Si", "Si", "Si", "Si", "Si", "Si", "Si", "Si", "Si", "Si", "Si", "Si", "Si", "Si", "Si", "Si", "Si", "Si", "Si", "Si", "Si", "Si", "Si", "Si", "Si", "Si", "Si", "Si", "Si", "Si", "Si", "Si", "Si", "Si", "Si", "Si", "Si", "Si", "Si", "Si", "Si", "Si", "Si", "Si", "Si", "Si", "Si", "Si", "Si", "Si", "Si", "Si", "Si", "Si", "Si", "Si", "Si", "Ge", "Si", "Si", "Si", "Ge", "Si", "Si", "Si", "Si", "Si", "Si", "Si", "Si", "Ge", "Ge", "Si", "Si", "Si", "Ge", "Ge", "Ge", "Si", "Si", "Si", "Si", "Si", "Si", "Si", "Ge", "Si", "Si", "Si", "Si", "Si", "Ge", "Si", "Si", "Si"], "positions_A": [[0.0, 0.0, 0.674], [1.937, 0.0, 2.023], [1.937, 1.937, 3.372], [0.0, 1.937, 4.72], [0.0, 0.0, 6.069], [1.937, 0.0, 7.418], [1.937, 1.937, 8.766], [0.0, 1.937, 10.115], [0.0, 0.0, 11.464], [1.937, 0.0, 12.812], [1.937, 1.937, 14.161], [0.0, 1.937, 15.51], [0.0, 3.875, 0.674], [1.937, 3.875, 2.023], [1.937, 5.812, 3.372], [0.0, 5.812, 4.72], [0.0, 3.875, 6.069], [1.937, 3.875, 7.418], [1.937, 5.812, 8.766], [0.0, 5.812, 10.115], [0.0, 3.875, 11.464], [1.937, 3.875, 12.812], [1.937, 5.812, 14.161], [0.0, 5.812, 15.51], [3.875, 0.0, 0.674], [5.812, 0.0, 2.023], [5.812, 1.937, 3.372], [3.875, 1.937, 4.72], [3.875, 0.0, 6.069], [5.812, 0.0, 7.418], [5.812, 1.937, 8.766], [3.875, 1.937, 10.115], [3.875, 0.0, 11.464], [5.812, 0.0, 12.812], [5.812, 1.937, 14.161], [3.875, 1.937, 15.51], [3.875, 3.875, 0.674], [5.812, 3.875, 2.023], [5.812, 5.812, 3.372], [3.875, 5.812, 4.72], [3.875, 3.875, 6.069], [5.812, 3.875, 7.418], [5.812, 5.812, 8.766], [3.875, 5.812, 10.115], [3.875, 3.875, 11.464], [5.812, 3.875, 12.812], [5.812, 5.812, 14.161], [3.875, 5.812, 15.51], [0.0, 0.009, 16.878], [1.93, 0.023, 18.22], [1.931, 1.926, 19.596], [0.003, 1.93, 20.959], [7.747, 0.007, 22.326], [1.93, 0.02, 23.673], [1.905, 1.93, 25.048], [7.75, 1.929, 26.442], [7.746, 3.865, 16.874], [1.911, 3.85, 18.245], [1.928, 5.822, 19.602], [7.73, 5.82, 20.989], [0.021, 3.869, 22.307], [1.91, 3.855, 23.698], [1.93, 5.82, 25.072], [0.004, 5.819, 26.489], [3.874, 7.737, 16.897], [5.82, 7.75, 18.24], [5.82, 1.93, 19.602], [3.873, 1.911, 20.933], [3.878, 0.012, 22.33], [5.82, 0.025, 23.679], [5.844, 1.907, 25.07], [3.874, 1.907, 26.414], [3.878, 3.887, 16.893], [5.84, 3.874, 18.265], [5.823, 5.819, 19.609], [3.896, 5.84, 20.965], [3.853, 3.865, 22.311], [5.841, 3.852, 23.706], [5.819, 5.848, 25.096], [3.87, 5.839, 26.465], [0.0, 0.009, 27.816], [1.93, 0.023, 29.158], [1.931, 1.926, 30.534], [0.003, 1.93, 31.897], [7.746, 3.865, 27.812], [1.911, 3.85, 29.183], [1.928, 5.822, 30.54], [7.73, 5.82, 31.927], [3.874, 7.737, 27.835], [5.82, 7.75, 29.178], [5.82, 1.93, 30.54], [3.873, 1.911, 31.871], [3.878, 3.887, 27.831], [5.84, 3.874, 29.204], [5.823, 5.819, 30.547], [3.896, 5.84, 31.903]]}, "superlattice_after_relaxing": {"cell_A": [[7.75, 0.0, 0.0], [0.0, 7.75, 0.0], [0.0, 0.0, 32.591]], "symbols": ["Si", "Si", "Si", "Si", "Si", "Si", "Si", "Si", "Si", "Si", "Si", "Si", "Si", "Si", "Si", "Si", "Si", "Si", "Si", "Si", "Si", "Si", "Si", "Si", "Si", "Si", "Si", "Si", "Si", "Si", "Si", "Si", "Si", "Si", "Si", "Si", "Si", "Si", "Si", "Si", "Si", "Si", "Si", "Si", "Si", "Si", "Si", "Si", "Si", "Si", "Si", "Si", "Si", "Si", "Si", "Si", "Si", "Si", "Ge", "Si", "Si", "Si", "Ge", "Si", "Si", "Si", "Si", "Si", "Si", "Si", "Si", "Ge", "Ge", "Si", "Si", "Si", "Ge", "Ge", "Ge", "Si", "Si", "Si", "Si", "Si", "Si", "Si", "Ge", "Si", "Si", "Si", "Si", "Si", "Ge", "Si", "Si", "Si"], "positions_A": [[-0.005, 0.004, 0.676], [1.94, 0.0, 2.014], [1.939, 1.938, 3.364], [0.002, 1.937, 4.717], [0.001, -0.001, 6.067], [1.937, -0.0, 7.417], [1.938, 1.938, 8.767], [0.0, 1.939, 10.116], [0.001, -0.001, 11.462], [1.934, 0.0, 12.816], [1.935, 1.935, 14.17], [-0.006, 1.94, 15.519], [-0.005, 3.87, 0.669], [1.94, 3.874, 2.01], [1.939, 5.811, 3.363], [0.0, 5.813, 4.714], [0.001, 3.875, 6.066], [1.937, 3.875, 7.417], [1.938, 5.812, 8.766], [0.0, 5.811, 10.115], [0.001, 3.876, 11.468], [1.937, 3.875, 12.821], [1.934, 5.815, 14.17], [-0.001, 5.81, 15.526], [3.879, 0.002, 0.662], [5.809, 0.005, 2.023], [5.811, 1.938, 3.374], [3.873, 1.938, 4.719], [3.874, -0.001, 6.067], [5.812, 0.0, 7.417], [5.812, 1.938, 8.767], [3.875, 1.938, 10.118], [3.874, -0.0, 11.467], [5.816, -0.001, 12.812], [5.815, 1.935, 14.159], [3.881, 1.916, 15.501], [3.879, 3.872, 0.664], [5.81, 3.869, 2.019], [5.811, 5.811, 3.365], [3.875, 5.812, 4.716], [3.874, 3.876, 6.067], [5.812, 3.875, 7.416], [5.812, 5.812, 8.767], [3.874, 5.812, 10.117], [3.874, 3.876, 11.468], [5.812, 3.877, 12.817], [5.816, 5.816, 14.167], [3.876, 5.835, 15.508], [-0.006, 0.004, 16.866], [1.933, 0.022, 18.2], [1.931, 1.923, 19.585], [0.004, 1.93, 20.952], [7.748, 0.007, 22.322], [1.929, 0.021, 23.672], [1.904, 1.929, 25.049], [7.751, 1.927, 26.446], [7.745, 3.871, 16.88], [1.914, 3.853, 18.24], [1.931, 5.826, 19.595], [7.731, 5.821, 20.983], [0.022, 3.869, 22.302], [1.909, 3.855, 23.698], [1.929, 5.82, 25.074], [0.005, 5.821, 26.496], [3.882, 7.753, 16.874], [5.818, 7.749, 18.233], [5.82, 1.929, 19.596], [3.872, 1.909, 20.927], [3.878, 0.013, 22.329], [5.821, 0.026, 23.677], [5.845, 1.905, 25.072], [3.873, 1.906, 26.416], [3.88, 3.873, 16.88], [5.837, 3.876, 18.264], [5.821, 5.821, 19.606], [3.895, 5.842, 20.963], [3.852, 3.864, 22.308], [5.843, 3.851, 23.705], [5.82, 5.849, 25.098], [3.869, 5.84, 26.469], [0.002, 0.01, 27.827], [1.932, 0.025, 29.176], [1.933, 1.934, 30.552], [-0.002, 1.932, 31.906], [7.746, 3.863, 27.815], [1.909, 3.848, 29.187], [1.929, 5.813, 30.551], [7.725, 5.816, 31.931], [3.872, 7.737, 27.843], [5.817, 7.751, 29.187], [5.816, 1.933, 30.549], [3.876, 1.937, 31.896], [3.878, 3.887, 27.835], [5.841, 3.872, 29.207], [5.822, 5.815, 30.549], [3.9, 5.812, 31.913]]}, "run_times": ["r²SCAN+rVV10 relaxation of a strained layer in VASP, 2 runs (4 to 32 atoms): 92 to 1,015 s each on 16 vCPUs (AMD EPYC, Intel Xeon).", "r²SCAN and HSE06 levels of a strained layer in VASP, 2 runs (4 to 32 atoms): 25 to 972 s each on 16 vCPUs (AMD EPYC, Intel Xeon).", "r²SCAN levels of a strained layer, without and with spin–orbit coupling, in VASP, 2 runs (4 to 32 atoms): 25 to 309 s each on 16 vCPUs (AMD EPYC, Intel Xeon).", "r²SCAN relaxation of the superlattice in VASP (96 atoms): 627 s on 60 vCPUs (Intel Xeon)."]}